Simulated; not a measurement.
{"formula": "CaYAgIn", "space_group": "F-43m", "property": "Bader charges", "method": {"name": "r²SCAN, with Bader's analysis of the density", "program": "our DFT code", "known_error": "In our tests on over 100 crystals, our DFT code's and VASP's mean charges of an element differed by 0.01 e in the median, and by about 0.3 e at most, in perchlorates, where our DFT code's match a calculation with all the electrons."}, "notes": ["A Bader charge is not an oxidation state: in a salt it's usually smaller, and in an alloy it also counts how the atoms share the space.", "Our own script averages the atoms' charges, and gives any maximum of the density on a bond between two like atoms of a non-metal or metalloid to those atoms.", "Electrons between the atoms, as in an electride, count as an atom's unless the density has a maximum there."], "structure": {"cell": {"a": 7.447}, "sites": [["Ca", "4a", 0, 0, 0], ["Y", "4b", 0.5, 0.5, 0.5], ["Ag", "4c", 0.25, 0.25, 0.25], ["In", "4d", 0.75, 0.75, 0.75]], "relaxed_in": "r²SCAN", "starting_structure": "a calculated one from the Alexandria database"}, "values": {"mean_charges_e": {"Ca": 1.34, "Y": 1.53, "Ag": -1.26, "In": -1.61}, "mean_basin_volumes_Å3": {"Ca": 14.5, "Y": 18.7, "Ag": 32.0, "In": 38.1}}, "ground_state": {"method": "r²SCAN", "program": "our DFT code", "energy_above_hull_meV_per_atom": 7, "magnetic_order": "none"}, "run_times": {"this_property": ["Our DFT code, r²SCAN single point with Bader charges (4 atoms, 13×13×13 k-mesh): 12 s on 4 vCPUs (AMD EPYC)."]}}